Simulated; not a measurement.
{"formula": "Zn4B6O13", "space_group": "I-43m", "property": "point defect", "of": {"defect": "Zn vacancy"}, "method": {"name": "HSE06 supercell at one k-point, with the atoms held where r²SCAN left them after a search in PBEsol, and corrected for its size", "program": "VASP 6.6.1, with our DFT code for the band gap and the permittivities, and pydefect 0.10.1 for the correction", "known_error": "This sort of defect wasn't checked systematically, but donors' levels deeper than 0.1 eV were 0.3 eV from measured ones on average, and anion vacancies' 0.5 eV; it binds localised holes less deeply than our study in r²SCAN, by up to 2 eV in the widest gaps."}, "notes": ["The remaining notes are on the crystal's structure and ground state.", "The gap in r²SCAN is typically 20 to 30% too narrow, by our tests."], "caution": "Some of these results are doubtful; see the notes after them.", "values": {"stable_charges": null, "transition_levels": null}, "structure": {"cell": {"a": 7.462}, "sites": [["Zn", "8c", 0.1527, 0.1527, 0.1527], ["B", "12d", 0.25, 0.5, 0], ["O", "2a", 0, 0, 0], ["O", "24g", 0.14, 0.14, 0.4151]], "relaxed_in": "r²SCAN", "starting_structure": "a measured one from the Crystallography Open Database"}, "ground_state": {"method": "r²SCAN", "program": "our DFT code", "energy_above_hull_meV_per_atom": 0, "magnetic_order": "none"}, "notes_on_the_results": {"notes": ["Charges from +4 to −2 were calculated, in a supercell of 92 atoms whose images lie 10.6 Å apart. There, at one mean-value k-point, away from Γ, VASP relaxed 46 defect structures with PBEsol, and then, with r²SCAN, the best at each charge that the defect held. A relaxation stops, often at its first step in the second functional, once it is predicted to gain under 4 meV more in the first or 8 meV in the second, and that gain is counted. One that runs out of steps may have up to 50 meV left. The size correction (after Kumagai and Oba) uses a static permittivity of 7.3.", "VASP then ran HSE06 on five of the defect's structures and on the perfect cell, with the atoms held. Those are the states that were stable in r²SCAN or might become so, and the hybrid hasn't tested any other charge. The valence-band top is the perfect cell's highest level, moved by r²SCAN's step from its k-point to the true top, and the gap of 5.5 eV is HSE06's by our DFT code.", "Its levels in HSE06 aren't settled, since not every run finished soundly.", "Counting from the valence-band top, the study from r²SCAN's energies, in the same gap, has (+2/+1) at 0.71 eV; (+1/−1) unsettled at 1.22 eV; (−1/−2) at 2.63 eV. That study's energy at a charge of −1 isn't plain r²SCAN's, whose self-interaction tends to spread a carrier. The trapped hole's energy is taken from its orbital, as calculated in the same structure without that carrier.", "These further numbers aren't settled. By HSE06's own states, at +2, +1, −1 and −2, (+2/+1) lies 0.42 eV above the valence-band top, (+1/−1) lies 1.64 eV above the valence-band top and (−1/−2) lies 1.86 eV above the valence-band top."]}, "run_times": {"this_property": ["Our DFT code, r²SCAN single point (23 atoms, 4×4×4 k-mesh): 10 s on 4 vCPUs (AMD EPYC).", "Our DFT code, HSE06 single point with band energies (23 atoms, 3×3×3 k-mesh, bands at 1 k-point): 18 s on 16 vCPUs (AMD EPYC).", "Our DFT code, r²SCAN single point with band energies (23 atoms, 5×5×5 k-mesh, bands at 4 k-points): 12 s on 4 vCPUs (AMD EPYC).", "Our DFT code, r²SCAN DFPT Γ-point phonons, permittivity and Born charges with their ground state (23 atoms, 4×4×4 k-mesh, further k-points of its own for the field's response): 81 s on 4 vCPUs (AMD EPYC 9R45).", "pydefect, finite-size charge corrections, 60 runs: 1 to 4 s each on 4 vCPUs, summing to 2.2 min.", "Its runs, timed or not, include those on the perfect crystal, and the semilocal search for the defect's structures."]}}